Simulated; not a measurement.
{"formula": "IrCuZn2", "space_group": "Pmmn", "property": "plasma frequency and Fermi velocity", "method": {"name": "r²SCAN", "program": "The DFT code and BoltzTraP2 26.3.1", "known_error": "In our tests on 28 metals, its plasma frequencies missed the measured ones by 13% in the median and were mostly too high, most of all in the magnets Fe and FeSn, at 1.7 and 2.6 times the measured."}, "notes": ["BoltzTraP2 interpolated the bands from 324 irreducible k-points. The sums over the Fermi surface are at 300 K, without spin–orbit coupling. The plasma frequency is Drude's, unscreened. All electrons are taken to have one mean free path λ, which isn't calculated. Correlations that make electrons heavier are left out."], "values": {"plasma_frequency_eV": 5.53, "rms_fermi_velocity_1e5_m_per_s": 7.75, "resistivity_times_mean_free_path_1e-16_ohm_m2": 13.0, "lowest_plasma_frequency_eV": 4.91, "highest_plasma_frequency_eV": 5.86, "resistivity_times_mean_free_path_along_best_axis_1e-16_ohm_m2": 11.4, "resistivity_times_mean_free_path_along_worst_axis_1e-16_ohm_m2": 17.3}, "structure": {"origin_choice": 2, "cell": {"a": 4.294, "b": 5.414, "c": 4.508}, "sites": [["Ir", "2a", 0.25, 0.25, 0.1855], ["Cu", "2b", 0.25, 0.75, 0.1822], ["Zn", "4e", 0.25, 0.0004, 0.686]], "relaxed_in": "r²SCAN", "starting_structure": "a calculated one from the Open Quantum Materials Database"}, "ground_state": {"method": "r²SCAN", "program": "dft", "energy_above_hull_meV_per_atom": 25, "magnetic_order": "none"}, "notes_on_the_results": {"notes": ["The plasma frequency is 5.86 eV along a, 5.77 along c and 4.91 along b, with a root mean square of 5.53. On their own k-mesh, these sums have 0.26 states per eV and atom at the Fermi level.", "The resistivity times λ is 11.4 × 10⁻¹⁶ Ω m² along a, 11.7 along c and 17.3 along b, with a harmonic mean of 13.0.", "The remaining notes are on the crystal's structure and ground state.", "The crystal lies 25 meV per atom above another structure of this formula, one from Alexandria in space group P4/mmm."]}, "run_times": {"this_property": ["r²SCAN single point with band energies (8 atoms, 420 k-points, bands at 128 k-points): 18 s on 4 vCPUs (Intel Xeon).", "r²SCAN single point with band energies, 2 runs (8 atoms, 420 k-points): 8 s (bands at 324 k-points) and 11 s (bands at 320 k-points) on 16 vCPUs (Intel Xeon).", "BoltzTraP2, band interpolation and Boltzmann transport, 2 runs (8 atoms, 6 bands): 10 s (128 irreducible k-points) and 11 s (324 irreducible k-points) on 4 vCPUs (Intel Xeon).", "Together these used 7.7 vCPU-minutes."]}}